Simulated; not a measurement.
{"formula": "Sr2Cu4Ga3Ge", "space_group": "P-4m2", "property": "plasma frequency and Fermi velocity", "method": {"name": "r²SCAN", "program": "The DFT code and BoltzTraP2 26.3.1", "known_error": "In our tests on 28 metals, its plasma frequencies missed the measured ones by 13% in the median and were mostly too high, most of all in the magnets Fe and FeSn, at 1.7 and 2.6 times the measured."}, "notes": ["BoltzTraP2 interpolated the bands from 276 irreducible k-points. The sums over the Fermi surface are at 300 K, without spin–orbit coupling. The plasma frequency is Drude's, unscreened. All electrons are taken to have one mean free path λ, which isn't calculated. Correlations that make electrons heavier are left out."], "structure": {"cell": {"a": 4.3, "c": 10.115}, "sites": [["Sr", "2g", 0, 0.5, 0.2499], ["Cu", "1a", 0, 0, 0], ["Cu", "1b", 0.5, 0.5, 0], ["Cu", "2g", 0, 0.5, 0.6291], ["Ga", "1c", 0.5, 0.5, 0.5], ["Ga", "2g", 0, 0.5, 0.8828], ["Ge", "1d", 0, 0, 0.5]], "relaxed_in": "r²SCAN", "starting_structure": "a calculated one from the Alexandria database"}, "values": {"plasma_frequency_eV": 4.96, "rms_fermi_velocity_1e5_m_per_s": 6.51, "resistivity_times_mean_free_path_1e-16_ohm_m2": 13.8, "lowest_plasma_frequency_eV": 2.68, "highest_plasma_frequency_eV": 5.77, "resistivity_times_mean_free_path_along_best_axis_1e-16_ohm_m2": 10.3, "resistivity_times_mean_free_path_along_worst_axis_1e-16_ohm_m2": 45.1}, "ground_state": {"method": "r²SCAN", "program": "dft", "energy_above_hull_meV_per_atom": 77, "magnetic_order": "none"}, "notes_on_the_results": {"notes": ["The plasma frequency is 5.77 eV in the ab plane and 2.68 along c, with a root mean square of 4.96. On their own k-mesh, these sums have 0.41 states per eV and atom at the Fermi level.", "The resistivity times λ is 10.3 × 10⁻¹⁶ Ω m² in the ab plane and 45.1 along c, with a harmonic mean of 13.8."]}, "run_times": {"this_property": ["r²SCAN single point with band energies (10 atoms, 256 k-points, bands at 50 k-points): 34 s on 4 vCPUs (AMD EPYC).", "r²SCAN single point with band energies, 4 runs (10 atoms, 256 k-points): from 13 s (bands at 126 k-points) to 36 s (bands at 320 k-points) on 16 vCPUs (AMD EPYC), summing to 1.8 min.", "BoltzTraP2, band interpolation and Boltzmann transport, 3 runs (10 atoms, 7 bands): from 5 s (50 irreducible k-points) to 8 s (276 irreducible k-points) on 4 vCPUs (AMD EPYC), summing to 19 s.", "Together these used 33 vCPU-minutes."]}}